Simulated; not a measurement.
{"formula": "Ba12Pd5In", "space_group": "Immm", "property": "relaxed structure and formation energy", "method": {"name": "r²SCAN", "program": "dft", "known_error": "On alloys and other crystals with few anions or none in our tests, it missed measured formation enthalpies by 0.05 eV per atom and volumes by 1.5% on average. Its competing phases and elements may have used any of our builds. Put on one zero, their energies agreed within 0.13 meV per atom in nine of ten, but about one magnetic run in fifty ended in another state."}, "notes": ["A learned potential took the relaxation's first steps, and DFT finished it. No distortion of lower symmetry was looked for, except any that an order of spins or orbitals brings, so the crystal may be unstable against one.", "The hull is built from a list of measured and predicted phases of these elements, in the same method. Most of those were relaxed by a learned potential and then loosely by DFT, which in a few left the potential's cell as it was.", "In our tests the cohesive energies of 22 transition metals missed by 0.4 eV per atom on average, and a compound carries its elements' errors in proportion.", "The states at the Fermi level are averaged over about 0.1 eV.", "A label such as Ba1 counts that element's sites, in the structure's order.", "The formation energy is relative to bcc Ba, fcc Pd (ferromagnetic in r²SCAN, unlike the real metal; the moments lower that metal by about 10 meV per Pd atom) and tetragonal In.", "Our list of phases has no other structure of this formula, so none was compared.", "r²SCAN can give a metal moments that are too large, or that the real one lacks, and can choose the wrong order."], "caution": "Some of these results are doubtful; see the notes after them.", "structure": {"cell": {"a": 11.035, "b": 11.407, "c": 11.704}, "sites": [["Ba", "8l", 0, 0.1818, 0.1979], ["Ba", "8m", 0.3115, 0, 0.3271], ["Ba", "8n", 0.3099, 0.1834, 0], ["Pd", "2a", 0, 0, 0], ["Pd", "4g", 0, 0.3745, 0], ["Pd", "4j", 0.5, 0, 0.1191], ["In", "2c", 0.5, 0.5, 0]], "relaxed_in": "r²SCAN", "before_relaxation": {"source": "a calculated one from the Alexandria database", "space_group": "Immm", "cell": {"a": 10.971, "b": 11.405, "c": 11.888}, "sites": [["Ba", "8l", 0, 0.1846, 0.2073], ["Ba", "8m", 0.3099, 0, 0.3278], ["Ba", "8n", 0.3015, 0.1823, 0], ["Pd", "2a", 0, 0, 0], ["Pd", "4g", 0, 0.3701, 0], ["Pd", "4j", 0.5, 0, 0.1186], ["In", "2c", 0.5, 0.5, 0]]}}, "values": {"formation_energy_eV_per_atom": -0.407, "energy_above_hull_meV_per_atom": 44, "cohesive_energy_eV_per_atom": 3.04, "band_gap_eV": 0.0, "states_at_fermi_level_per_eV_per_atom": 0.72, "unenhanced_sommerfeld_coefficient_mJ_per_K2_per_mol_of_atoms": 1.69, "density_g_per_cm3": 5.17, "volume_Å3_per_atom": 40.92, "magnetic_order": "ferromagnetic", "kind_of_order_is_decided_in_this_method": true, "net_moment_μB_per_formula_unit": 1.51, "dimensions_of_bonding": 3, "is_polar": false, "nearest_neighbours_Å": {"Pd–Pd": 2.79, "Ba–Pd": 3.11, "Ba–In": 3.99}, "neighbours": {"Ba1": "2 Pd at 3.11 and 3.19 Å (85° apart), 1 In at 4.10 Å and 9 Ba at 4.13 to 4.39 Å [1 more Pd at 4.21 Å]", "Ba2": "3 Pd (1 at 3.20 and 2 at 3.24 Å), 1 In at 3.99 Å and 6 Ba at 4.05 to 4.29 Å", "Ba3": "4 Pd (2 at 3.27, 1 at 4.01 and 1 at 4.06 Å, the nearest two 50° apart), 4 Ba (2 at 4.13, 1 at 4.18 and 1 at 4.20 Å) and 1 In at 4.18 Å", "Pd1": "8 Ba (4 at 3.11 and 4 at 4.01 Å)", "Pd2": "1 Pd at 2.86 Å and 8 Ba (2 at 3.19, 4 at 3.24 and 2 at 4.06 Å)", "Pd3": "1 Pd at 2.79 Å and 6 Ba (2 at 3.20 and 4 at 3.27 Å)", "In": "12 Ba (4 at 3.99, 4 at 4.10 and 4 at 4.18 Å) [icosahedron]"}, "lowest_mixture_of_other_formulas": [{"formula": "Ba2Pd", "space_group": "R3m", "share_of_atoms": 0.716, "formation_energy_eV_per_atom": -0.452, "structure_is_from": "OQMD"}, {"formula": "Ba5Pd2In", "space_group": "I4/mcm", "share_of_atoms": 0.157, "formation_energy_eV_per_atom": -0.494, "structure_is_from": "Alexandria"}, {"formula": "Ba28In11", "space_group": "Imm2", "share_of_atoms": 0.128, "formation_energy_eV_per_atom": -0.395, "structure_is_by_analogy": true}], "energy_above_that_mixture_meV_per_atom": 44}, "notes_on_the_results": {"notes": ["In its magnetic order, a distortion shifts atoms by up to 0.03 Å, which is averaged out in the structure that is given."]}, "run_times": {"relaxation_and_ground_state": ["The learned potential PET-MAD, first guess at the structure, which DFT may not use (18 atoms): 12 s on 4 vCPUs (AMD EPYC).", "r²SCAN single point, 2 runs (18 atoms): 24 s (45 k-points, light settings) and 55 s (16 k-points, spin-polarised) on 4 vCPUs (Intel Xeon).", "r²SCAN single point, 5 runs (spin-polarised, light settings): from 29 s (18 atoms, 72 k-points) to 3.1 min (36 atoms, 32 k-points) on 16 vCPUs (Intel Xeon), summing to 7.3 min.", "r²SCAN relaxation, 6 runs: from 24 s (18 atoms, 5×5×5 k-mesh, 2 steps) to 6.5 min (36 atoms, 96 k-points, spin-polarised, 4 steps) on 16 vCPUs (Intel Xeon), summing to 12 min.", "r²SCAN single point with band energies (36 atoms, 96 k-points, bands at 71 k-points, spin-polarised): 9.5 min on 16 vCPUs (Intel Xeon).", "Together these used 7.8 vCPU-hours."]}}